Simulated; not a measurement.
{"formula": "Mg6GeO8", "space_group": "Fm-3m", "property": "point defect", "of": {"defect": "Ge on Mg's site"}, "method": {"name": "r²SCAN supercell at one k-point, searched from several starting structures in PBEsol, relaxed in VASP, given its energies by single points in our DFT code, corrected for its size, and set against HSE06's band edges", "program": "VASP 6.6.1 for the supercells' structures, with our DFT code for their energies, our DFT code for the band edges and the permittivity, and pydefect 0.10.1 for the correction", "known_error": "This sort of defect wasn't checked systematically, but donors' levels deeper than 0.1 eV were 0.4 eV from measured ones on average, and anion vacancies' 0.6 eV; formation energies were 0.5 eV off for Schottky and Frenkel pairs, nearly all in halides, and a like calculation of neutral oxygen vacancies was 0.8 eV off. All those tests but the oxygen vacancies' had VASP's energies for the supercells, and not our DFT code's. The cells weren't relaxed again in our DFT code, which would usually change the energies only slightly. A capture's relaxation and emission peak are more sensitive to that."}, "notes": ["Charges from +2 to 0 were calculated, in a supercell of 90 atoms whose images lie 10.3 Å apart. There, at one mean-value k-point, away from Γ, VASP relaxed eight defect structures with PBEsol, and then, with r²SCAN, the best at each charge that the defect held. A relaxation stops, often at its first step in the second functional, once it is predicted to gain under 4 meV more in the first or 8 meV in the second, and that gain is counted. One that runs out of steps may have up to 50 meV left. The size correction (after Kumagai and Oba) uses a static permittivity of 8.7.", "The remaining notes are on the crystal's structure and ground state.", "The gap in r²SCAN is typically 20 to 30% too narrow, by our tests."], "caution": "Some of these results are doubtful; see the notes after them.", "values": {"host_band_gap_eV": 6.18, "stable_charges": [2, 0], "further_charges_may_be_stable": true, "transition_levels": [{"charges": "+2/0", "above_valence_band_eV": 4.12, "below_conduction_band_eV": 2.06}], "formation_energy_with_fermi_level_at_valence_band_top_eV": {"+2": -5.08, "+1": -0.67, "0": 3.16}, "formation_energy_with_fermi_level_in_mid_gap_eV": 1.1, "growth_for_these_energies": {"favours_the_defect": "most", "chemical_potentials_from_elements_at_0_K_eV": {"Ge": 0.0, "Mg": -2.9}, "in_equilibrium_with": ["the phases into which the crystal would decompose, in its place", "elemental Ge", "solid Mg₂GeO₄ from the Materials Project"]}, "opposite_growth": {"chemical_potentials_from_elements_at_0_K_eV": {"Ge": -3.88, "Mg": -4.85}, "in_equilibrium_with": ["the phases into which the crystal would decompose, in its place", "O₂ gas at 1000 K and 1 bar", "solid MgO from the Materials Project"], "adds_to_formation_energy_eV": 1.94}, "capture_of_a_carrier": {"charge_before": 0, "captures": "hole", "zero_phonon_line_eV": 3.83, "relaxation_energy_eV": null, "mean_phonon_energy_meV": null, "huang_rhys_factor": null, "classical_barrier_to_nonradiative_capture_eV": null, "emission_peak_if_radiative_eV": null, "emission_width_at_300_K_eV": null}}, "structure": {"cell": {"a": 8.386}, "sites": [["Mg", "24d", 0, 0.25, 0.25], ["Ge", "4a", 0, 0, 0], ["O", "8c", 0.25, 0.25, 0.25], ["O", "24e", 0.2274, 0, 0]], "relaxed_in": "r²SCAN", "starting_structure": "a calculated one from the Alexandria database"}, "ground_state": {"method": "r²SCAN", "program": "our DFT code", "energy_above_hull_meV_per_atom": 11, "magnetic_order": "none"}, "notes_on_the_results": {"notes": ["Aligned by the mean electrostatic potential, HSE06's valence-band top lies 0.83 eV below r²SCAN's, and its conduction-band bottom 0.21 eV above r²SCAN's, whose gap is 5.15 eV with the supercell's settings. Unless it is said below, a deep level stays put while those edges move, so its depth changes by that edge's shift.", "The formation energies and levels are from single points in our DFT code with r²SCAN, at the same k-point, on the structures that VASP relaxed: the perfect cell's and the defect's at charges of +2, +1 and 0. The elements' energies are our DFT code's too, as the chemical potentials are. The structures, the spins, the orbitals that decide which states count and the relaxation that follows a capture are VASP's. So are r²SCAN's own gap and band edges above, and the energy by which the perfect crystal traps a carrier, which therefore compares only roughly with the energies here.", "The level (+2/0) takes more than one electron at once (negative U), and there the charge +1 lies 0.29 eV higher.", "At a charge of +2, it has 6 O at 1.94 Å, where Mg had 6 O at 2.10 Å. At a charge of 0, it has 6 O at 2.23 Å, where Mg had 6 O at 2.10 Å.", "These energies put the crystal 11 meV per atom above its competing phases of other formulas, which is within the functional's error, so it is taken as level with them, which narrows the chemical potentials' range or fixes them.", "At a charge of 0 the defect can capture a hole from the valence-band top, which frees 3.83 eV. The energy that the atoms then give to phonons is too sensitive to the small forces that were left on the initial structure, so it isn't given, and nor is what follows from it. Any error in HSE06's gap passes into these energies. This capture is at the level (+1/0), 3.83 eV above the valence-band top and 2.35 eV below the conduction-band bottom. That isn't among the levels above, since the state at a charge of +1 misses being stable by 0.29 eV where it comes nearest. In that state, with one unpaired electron and 37% of the atoms' spin on one Ge, it has 6 O at 2.10 Å, where Mg had 6 O at 2.10 Å. The hole is taken from its band's edge, though by this method it first traps itself in this crystal, by 0.73 eV, which would lower the zero-phonon line by as much.", "No run was made at a negative charge, since the search stops where PBEsol shows no level of the defect's own for more electrons, so such a state isn't ruled out.", "O₂ is taken as no richer than at 1000 K and 1 bar, and all else is at 0 K. With the Fermi level less than 2.54 eV above the valence-band top its energy is below zero, so it would form until it had pushed the Fermi level back.", "Only the nearest neighbours are listed, so longer bonds may be left out. HSE06 often makes so wide a gap too narrow, by a few tenths of an eV or, in the widest, by over 2 eV, so levels may lie further from one edge or both than is given, and one just inside the true gap may be missed. The edges' error also passes into the formation energies of charged states, and of those with a shallow or localised carrier."]}, "run_times": {"this_property": ["Our DFT code, r²SCAN single point, 5 runs: from 4 s (15 atoms, 4×4×4 k-mesh) to 1.7 min (90 atoms, 1 k-point, spin-polarised, charged cell) on 4 vCPUs, summing to 4.3 min.", "Our DFT code, HSE06 single point with band energies (15 atoms, 4×4×4 k-mesh, bands at 1 k-point): 19 s on 16 vCPUs (AMD EPYC).", "Our DFT code, r²SCAN single point with band energies (15 atoms, 5×5×5 k-mesh, bands at 4 k-points): 4 s on 4 vCPUs (AMD EPYC).", "Our DFT code, r²SCAN DFPT Γ-point phonons, permittivity and Born charges with their ground state (15 atoms, 4×4×4 k-mesh, further k-points of its own for the field's response): 16 s on 16 vCPUs (AMD EPYC).", "pydefect, finite-size charge corrections, 8 runs: 2 to 3 s each on 4 vCPUs (AMD EPYC), summing to 23 s.", "Its runs, timed or not, include those on the perfect crystal, and any on an element, but not those behind its hull of competing phases."]}}